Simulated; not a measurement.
{"formula": "ZrPt7", "space_group": "I4/mmm", "property": "orbital make-up of the electronic states", "method": {"name": "r²SCAN, with Löwdin's projections of the states", "program": "our DFT code", "known_error": "In our tests on 61 crystals, our DFT code and VASP agreed within 0.05 eV on a centre and 1 point on a share nine times in ten, but another choice of orbitals often changes a share by 10 to 60% of itself, and typically moves a centre by 0.1 eV, or by 0.3 for an early metal's d and 0.7 for a metal's p."}, "notes": ["Our DFT code projects the states on free atoms' orbitals, made orthogonal by Löwdin's method, and our own script averages over energy, so counts and shares are approximate.", "A shell's centre is the mean energy of the middle 80% of its filled states, over all its element's atoms, and its marks are the means around their 10% and 90% points. Its count includes its share of the bonds, so a formally empty shell has one too.", "Energies are from the Fermi level, and states are counted down to −12 eV, or −17 for Zr 4d. A shell may have gaps between its marks, so its centre is a mean and needn't be a level. Weight in a distant band can pull a mark far out, and the centre too.", "Densities of states are of both spins, and are converged to about 5%, except beside narrow peaks and in dips. Those at the Fermi level are averaged over about 0.1 eV, so beside a steep edge they take in its tail.", "The rest of the states lies in shells that aren't named, such as most elements' outer s, or in no orbital, as between the atoms. Most metals' empty p shells aren't projected on, so their neighbours' counts and shares take in part of that weight.", "These states are calculated without spin–orbit coupling, which would split Pt 5d."], "structure": {"cell": {"a": 3.973, "c": 16.033}, "sites": [["Zr", "2a", 0, 0, 0], ["Pt", "2b", 0, 0, 0.5], ["Pt", "4e", 0, 0, 0.2544], ["Pt", "8g", 0, 0.5, 0.1238]], "relaxed_in": "r²SCAN", "starting_structure": "a calculated one from the Alexandria database"}, "values": {"filled_shells": {"Zr 4d": {"electrons_per_atom": 2.9, "centre_eV": -3.88, "lower_mark_eV": -6.5, "upper_mark_eV": -1.3}, "Pt 5d": {"electrons_per_atom": 8.9, "centre_eV": -3.45, "lower_mark_eV": -6.0, "upper_mark_eV": -0.9}}, "states_at_the_fermi_level_per_eV_per_atom": 0.94, "mean_states_per_eV_per_atom_in_ranges_from_the_fermi_level": {"−1.5 to 0 eV": 1.0, "−0.3 to 0 eV": 0.94, "0 to 0.3 eV": 0.64, "0 to 1.5 eV": 0.47}, "shares_at_the_fermi_level_percent": {"Pt 5d": 92, "Zr 4d": 2, "the rest": 6}, "states_at_the_fermi_level_per_eV_per_atom_of_its_element": {"Zr 4d": 0.14, "Pt 5d": 0.99}}, "ground_state": {"method": "r²SCAN", "program": "our DFT code", "energy_above_hull_meV_per_atom": 29, "magnetic_order": "none"}, "notes_on_the_results": {"notes": ["Within 1.5 eV of the Fermi level the density of states, per eV and atom and averaged over about 0.1 eV, is highest (1.34) at −1.45 eV. Within 1.5 eV of the Fermi level it is lowest (0.27) at +1.45 eV."]}, "run_times": {"this_property": ["Our DFT code, r²SCAN single point with density of states (8 atoms, 9×9×9 k-mesh, 17×17×17 k-mesh for the density of states): 19 s on 16 vCPUs (AMD EPYC)."]}}